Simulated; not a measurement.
{"formula": "Ti3NbIn2", "space_group": "P4/mmm", "property": "orbital make-up of the electronic states", "method": {"name": "r²SCAN, with Löwdin's projections of the states", "program": "our DFT code", "known_error": "In our tests on 61 crystals, our DFT code and VASP agreed within 0.05 eV on a centre and 1 point on a share nine times in ten, but another choice of orbitals often changes a share by 10 to 60% of itself, and typically moves a centre by 0.1 eV, or by 0.3 for an early metal's d and 0.7 for a metal's p."}, "notes": ["Our DFT code projects the states on free atoms' orbitals, made orthogonal by Löwdin's method, and our own script averages over energy, so counts and shares are approximate.", "A shell's centre is the mean energy of the middle 80% of its filled states, over all its element's atoms, and its marks are the means around their 10% and 90% points. Its count includes its share of the bonds, so a formally empty shell has one too.", "Energies are from the Fermi level, and states are counted down to −17 eV. A shell may have gaps between its marks, so its centre is a mean and needn't be a level. Weight in a distant band can pull a mark far out, and the centre too.", "Densities of states are of both spins, and are converged to about 5%, except beside narrow peaks and in dips. Those at the Fermi level are averaged over about 0.1 eV, so beside a steep edge they take in its tail.", "The rest of the states lies in shells that aren't named, such as most elements' outer s, or in no orbital, as between the atoms. Most metals' empty p shells aren't projected on, so their neighbours' counts and shares take in part of that weight.", "These states are calculated without spin–orbit coupling, which would split In 5p."], "values": {"filled_shells": {"Ti 3d": {"electrons_per_atom": 2.9, "centre_eV": -1.23, "lower_mark_eV": -3.4, "upper_mark_eV": -0.2}, "Nb 4d": {"electrons_per_atom": 4.5, "centre_eV": -1.43, "lower_mark_eV": -2.9, "upper_mark_eV": -0.4}, "In 5s": {"electrons_per_atom": 1.1, "centre_eV": -6.11, "lower_mark_eV": -8.2, "upper_mark_eV": -2.9}, "In 5p": {"electrons_per_atom": 2.4, "centre_eV": -2.77, "lower_mark_eV": -6.4, "upper_mark_eV": -0.8}}, "states_at_the_fermi_level_per_eV_per_atom": 0.55, "mean_states_per_eV_per_atom_in_ranges_from_the_fermi_level": {"−1.5 to 0 eV": 1.09, "−0.3 to 0 eV": 0.89, "0 to 0.3 eV": 0.6, "0 to 1.5 eV": 1.08}, "shares_at_the_fermi_level_percent": {"Ti 3d": 68, "Nb 4d": 17, "In 5p": 8, "the rest": 6}, "states_at_the_fermi_level_per_eV_per_atom_of_its_element": {"Ti 3d": 0.75, "Nb 4d": 0.58, "In 5s": 0.007, "In 5p": 0.14}}, "structure": {"cell": {"a": 3.318, "c": 10.114}, "sites": [["Ti", "1a", 0, 0, 0], ["Ti", "2g", 0, 0, 0.3533], ["Nb", "1d", 0.5, 0.5, 0.5], ["In", "2h", 0.5, 0.5, 0.1787]], "relaxed_in": "r²SCAN", "starting_structure": "a calculated one from the Alexandria database"}, "ground_state": {"method": "r²SCAN", "program": "our DFT code", "energy_above_hull_meV_per_atom": 24, "magnetic_order": "none"}, "notes_on_the_results": {"notes": ["Within 1.5 eV of the Fermi level the density of states, per eV and atom and averaged over about 0.1 eV, is highest (2.01) at +1.40 eV. Within 1.5 eV of the Fermi level it is lowest (0.52) at +0.10 eV.", "The remaining notes are on the crystal's structure and ground state.", "The crystal lies 24 meV per atom above another structure of this formula, one from Alexandria in space group Cmmm."]}, "run_times": {"this_property": ["Our DFT code, r²SCAN single point with density of states (6 atoms, 484 k-points, 2,800-point k-mesh for the density of states): 54 s on 4 vCPUs (Intel Xeon)."]}}